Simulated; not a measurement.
{"formula": "WO3", "space_group": "P-1", "property": "band gap under pressure", "method": {"name": "r²SCAN, from cells of slightly less and more volume with the shape and atoms relaxed, at 0 K", "program": "dft", "known_error": "In our tests of r²SCAN on nine mostly stiff crystals without moments, the gap's dE/d ln V was on average 1.0 eV from the measured one and its dE/dP 7 meV per GPa, though a soft crystal's error per GPa can be many times that."}, "notes": ["The slopes leave out spin–orbit coupling, which can change them.", "The remaining notes are on the crystal's structure and ground state.", "The gap in r²SCAN is typically 20 to 30% too narrow, by our tests."], "structure": {"cell": {"a": 7.361, "b": 7.525, "c": 7.734, "alpha": 89.02, "beta": 89.31, "gamma": 89.33}, "sites": [["W", "2i", 0.2429, 0.022, 0.284], ["W", "2i", 0.2488, 0.5244, 0.2167], ["W", "2i", 0.2514, 0.5292, 0.7192], ["W", "2i", 0.257, 0.0267, 0.7815], ["O", "2i", -0.0001, 0.9667, 0.2828], ["O", "2i", 0.0019, 0.4663, 0.7805], ["O", "2i", 0.2178, 0.5351, 0.4947], ["O", "2i", 0.2154, 0.0342, 1.0052], ["O", "2i", 0.2169, 0.2586, 0.276], ["O", "2i", 0.214, 0.7588, 0.7693], ["O", "2i", 0.2855, 0.7589, 0.2246], ["O", "2i", 0.2835, 0.2585, 0.731], ["O", "2i", 0.2823, 0.488, 0.9947], ["O", "2i", 0.2843, 0.9871, 0.5054], ["O", "2i", 0.4979, 0.4655, 0.282], ["O", "2i", 0.4996, 0.0331, 0.2153]], "relaxed_in": "r²SCAN", "starting_structure": "a measured one from the Crystallography Open Database"}, "values": {"gap_slope_with_pressure_meV_per_GPa": null, "gap_slope_with_log_volume_eV": null, "least_direct_gap_slope_with_log_volume_eV": null, "hydrostatic_bulk_modulus_GPa": null}, "ground_state": {"method": "r²SCAN", "program": "dft", "energy_above_hull_meV_per_atom": 0, "band_gap_eV": 2.11, "band_gap_with_spin_orbit_eV": 2.06, "magnetic_order": "none"}, "notes_on_the_results": {"notes": ["Under pressure the cell's shape doesn't follow smoothly, so the numbers that follow may be far off, and don't count as results. With 2% less and more volume (steps of 0.02 in ln V), and the shape and atoms relaxed, the pressure changes by +0.71 and −0.66 GPa, which is a bulk modulus of 34.4 GPa. Each 1% of volume changes a by 0.16%, b by 0.46% and c by 0.37%, and the angles too. The r²SCAN gap changes by +83 meV when squeezed and by −80 meV when stretched, so dE/d ln V is −4.07 eV and dE/dP is 118.6 meV per GPa. The gap stays direct, so the least direct gap has nearly the same slope."]}, "run_times": {"this_property": ["r²SCAN relaxation in a fixed cell, 11 runs (32 atoms, 96 k-points): from 36 s (5 steps) to 76 s (6 steps) on 16 vCPUs (AMD EPYC), summing to 10 min.", "r²SCAN single point with band energies, 3 runs (32 atoms, 3×3×3 k-mesh, bands at 44 k-points): 11 to 15 s each on 16 vCPUs (AMD EPYC), summing to 40 s.", "Together these used 2.9 vCPU-hours."]}}